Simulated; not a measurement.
{"formula": "GeSeS", "space_group": "Pmm2", "property": "refractive index and optical absorption", "method": {"name": "r²SCAN+rVV10 by independent particles, moved to HSE06's gap, without excitons, local fields, phonons or spin–orbit coupling", "program": "dft", "known_error": "In our tests on 54 crystals with direct gaps over 1.2 eV, it missed the refractive index measured below the gap by 3% on average, while Abbe numbers were about a quarter too high, and absorption near the edge was often only half the measured."}, "notes": ["Coordinates of k are in the reciprocal axes of the conventional cell."], "caution": "Some of these results are doubtful; see the notes after them.", "values": {"refractive_index_at_long_wavelengths": 2.54, "electronic_permittivity": 6.44, "refractive_index_at_589_nm": 2.69, "refractive_index_at_589_nm_by_polarisation": {"along a": 2.45, "along b": 2.87, "along c": 2.73}, "birefringence_at_long_wavelengths": 0.134, "birefringence_at_589_nm": 0.418, "abbe_number": null, "onset_of_direct_absorption_at_1_per_μm_eV": 1.83, "onset_above_band_gap_eV": 0.92, "onset_of_direct_absorption_at_10_per_μm_eV": 3.35, "direct_absorption_at_589_nm_per_μm": 1.5, "efficiency_of_an_ideal_solar_cell_0.5_μm_thick_by_direct_absorption_percent": 12.3}, "structure": {"cell": {"a": 3.516, "b": 3.622, "c": 5.722}, "sites": [["Ge", "1a", 0, 0, 0], ["Se", "1b", 0, 0.5, 0.265], ["S", "1c", 0.5, 0, 0.7538]], "relaxed_in": "r²SCAN+rVV10", "starting_structure": "a calculated one from the Alexandria database"}, "ground_state": {"method": "r²SCAN+rVV10", "program": "dft", "energy_above_hull_meV_per_atom": 50, "magnetic_order": "none"}, "notes_on_the_results": {"notes": ["Every transition is moved up by 0.64 eV, which makes the least direct gap 0.90 eV, as in HSE06. That is also its band gap.", "The transition across r²SCAN+rVV10's least direct gap, at the zone-boundary point k = (0, 0.5, 0.5), is forbidden or nearly so: its Kane energy 2|p|²/m is under 0.01 eV. The first transition at that point whose mean Kane energy is 1 eV or more lies 1.85 eV higher.", "Direct absorption that is under 1 per μm, but can still matter in a thick piece, begins at the least direct gap of 0.90 eV.", "Some polarisation reaches 1 per μm at 1.48 eV, and at 2.37 eV all of them do, a spread of 0.89 eV. By axis, it is first reached at 1.48 eV along a, 2.19 eV along b and 2.37 eV along c.", "Up to 8 eV, the mean ε₂, smoothed, has a peak of 13 at 5.8 eV.", "Light of 589 nm lies above the direct gap, so the index there is the real part of a complex one, which we haven't tested and which can change fast with the wavelength. The mean index rises by 0.1101 from 656 to 486 nm, for an Abbe number of 15.3, which doesn't count, since the crystal absorbs at or near those wavelengths.", "Sunlight (AM1.5G) offers 52.1 mA/cm² above the band gap of 0.90 eV, of which a film 500 nm thick on a mirror, with no reflection at its front, absorbs 22.4. With only the radiative loss of a perfect absorber with that gap, a film's efficiency would be 12.3%. That is as uncertain as the absorption near the edge.", "The shift exceeds the gap that it corrects, so the strength of the absorption near the edge is uncertain. Local fields would lower the index and the absorption most for light polarised perpendicular to its layers. In our tests on four layered semiconductors, that index less the one within the layers was 0.2 to 0.6 too high, so a large birefringence may be half the real one, and a small one many times too small or of the wrong sign.", "The onsets share the error of HSE06's gap. In our tests on 27 semiconductors to which it gave under 1 eV, HSE06 missed the measured gap by 0.2 eV on average.", "The remaining notes are on the crystal's structure and ground state.", "The crystal's relaxation began in space group P1 with 3 atoms in the primitive cell, and ended within 0.03 Å of the higher symmetry of space group Pmm2.", "In r²SCAN+rVV10, a gap as narrow as this crystal's is often half the real one, or less."]}, "run_times": {"this_property": ["HSE06 single point with band energies, 2 runs (3 atoms, 216 k-points): 17 s (bands at 2 k-points) and 19 s (bands at 5 k-points) on 16 vCPUs.", "r²SCAN+rVV10 single point with independent-particle optics, 2 runs (3 atoms, 400 k-points): 21 s (1 k-point for the optics, 5 empty bands) and 9.9 min (15 empty bands) on 4 vCPUs (AMD EPYC).", "Together these used 51 vCPU-minutes."]}}